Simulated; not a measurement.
{"formula": "C5H12ClN", "space_group": "P2_1/c", "property": "orbital make-up of the electronic states", "method": {"name": "r²SCAN+rVV10, with Löwdin's projections of the states", "program": "our DFT code", "known_error": "In our tests on 61 crystals, our DFT code and VASP agreed within 0.05 eV on a centre and 1 point on a share nine times in ten, but another choice of orbitals often changes a share by 10 to 60% of itself, and typically moves a centre by 0.1 eV, or by 0.3 for an early metal's d and 0.7 for a metal's p."}, "notes": ["Our DFT code projects the states on free atoms' orbitals, made orthogonal by Löwdin's method, and our own script averages over energy, so counts and shares are approximate.", "A shell's centre is the mean energy of the middle 80% of its filled states, over all its element's atoms, and its marks are the means around their 10% and 90% points. Its count includes its share of the bonds, so a formally empty shell has one too.", "What a shell has below the lowest energy that is counted, as in the 2s bands of N, O and F, is left out, so its count can be short.", "Energies are from the valence-band top, and states are counted down to −12 eV. A shell may have gaps between its marks, so its centre is a mean and needn't be a level. Weight in a distant band can pull a mark far out, and the centre too.", "The shares of the highest filled and the lowest empty state are means over any states that are degenerate with them. Those within 0.3 eV can differ, since a flatter band nearby can outweigh that state.", "The rest of the states lies in shells that aren't named, such as most elements' outer s, or in no orbital, as between the atoms.", "The remaining notes are on the crystal's structure and ground state.", "In a crystal of molecules, the gap in r²SCAN+rVV10 was typically 35 to 45% narrower than by G₀W₀ in our tests."], "structure": {"cell": {"a": 13.556, "b": 5.845, "c": 8.433, "beta": 98.5}, "sites": [["C", "4e", 0.0795, 0.1128, 0.328], ["C", "4e", 0.165, 0.0916, 0.2351], ["C", "4e", 0.164, 0.621, 0.6361], ["C", "4e", 0.2345, 0.2445, 0.7435], ["C", "4e", 0.3235, 0.2423, 0.6591], ["H", "4e", 0.0081, 0.1084, 0.248], ["H", "4e", 0.0786, -0.0314, 0.4106], ["H", "4e", 0.0834, 0.2297, 0.8979], ["H", "4e", 0.0968, 0.624, 0.5459], ["H", "4e", 0.1591, 0.7715, 0.7117], ["H", "4e", 0.2276, 0.0971, 0.8198], ["H", "4e", 0.2292, 0.6425, 0.5759], ["H", "4e", 0.3256, 0.1123, 0.079], ["H", "4e", 0.3279, 0.0837, 0.5916], ["H", "4e", 0.4182, 0.0986, 0.3455], ["H", "4e", 0.4224, 0.1119, 0.8522], ["H", "4e", 0.4796, 0.2456, 0.2196], ["N", "4e", 0.4171, 0.2465, 0.2778], ["Cl", "4e", 0.4035, 0.7441, 0.4263]], "relaxed_in": "r²SCAN+rVV10", "starting_structure": "a measured one from the Crystallography Open Database"}, "values": {"filled_shells": {"C 2p": {"electrons_per_atom": 3.0, "centre_eV": -4.3, "lower_mark_eV": -7.6, "upper_mark_eV": -1.1}, "H 1s": {"electrons_per_atom": 0.6, "centre_eV": -5.01, "lower_mark_eV": -8.8, "upper_mark_eV": -2.5}, "N 2p": {"electrons_per_atom": 3.9, "centre_eV": -7.25, "lower_mark_eV": -8.8, "upper_mark_eV": -3.9}, "Cl 3p": {"electrons_per_atom": 5.7, "centre_eV": -0.78, "lower_mark_eV": -1.3, "upper_mark_eV": -0.4}}, "shares_within_0.3_eV_of_the_valence_band_top_percent": {"C 2p": 68, "Cl 3p": 18, "H 1s": 11, "N 2p": 3, "the rest": 1}, "shares_within_0.3_eV_of_the_conduction_band_bottom_percent": {"C 2p": 66, "H 1s": 20, "N 2p": 1, "the rest": 12}, "shares_of_the_highest_filled_state_percent": {"C 2p": 74, "H 1s": 12, "Cl 3p": 10, "N 2p": 3, "the rest": 1}, "shares_of_the_lowest_empty_state_percent": {"C 2p": 70, "H 1s": 19, "N 2p": 1, "Cl 3p": 1, "the rest": 9}}, "ground_state": {"method": "r²SCAN+rVV10", "program": "our DFT code", "energy_above_hull_meV_per_atom": 97, "magnetic_order": "none"}, "notes_on_the_results": {"notes": ["The remaining notes are on the crystal's structure and ground state.", "Its volume ends 10% smaller than in the measured structure from which it began. The calculation leaves out thermal and zero-point expansion."]}, "run_times": {"this_property": ["Our DFT code, r²SCAN+rVV10 single point with density of states (76 atoms, 45 k-points, 350-point k-mesh for the density of states): 2.2 min on 16 vCPUs (Intel Xeon)."]}}